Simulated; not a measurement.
{"material": "amorphous B₅₄Al₂₆Ca₂₀ oxide", "family": "silicate glasses and oxynitrides", "design": {"base": "B", "second": "Al", "second_percent": 26, "third": "Ca", "third_percent": 20, "fourth": null, "fourth_percent": 0, "nitrogen": 0}, "nominal_atomic_percent": {"Al": 10.83, "B": 22.5, "Ca": 8.33, "O": 58.33}, "method": "One cell of this glass, which learned potentials quenched from the melt and DFT then relaxed. One cell's values scatter about the glass's. Springs kept the hot anions from pairing. So fast a quench leaves more disorder than a real glass has, and the composition may really crystallise or unmix. VASP then calculated the cells in r²SCAN+rVV10 at one k-point, without spin. A cell counts as relaxed if no force is over 0.15 eV/Å. A learned potential proposes how the ions follow a strain or a field, and directions in which it slides are pinned. That can leave one cell's modulus a fifth too high. The moduli are Voigt's averages, an upper bound. Neighbours are counted within 1.32 times the cation's usual distance to its three nearest anions, and their means are over the cations. The mean bond length averages each kind of bond's median. The formation energy is from the elements' crystals and molecules, whose runs had their own cutoff and k-meshes, with no correction. The electrons' responses are plain r²SCAN's. The spectrum is of independent electrons on a finer mesh, with the empty bands raised by HSE06's shift. Tauc's line is fitted where α is 30,000 to 200,000 per cm, and no gap is given where it ends well below the cells' lowest transitions. The index is at 633 nm, from ε∞ in a finite field, with that spectrum's dispersion.", "check_against_measurements": {"summary": "Against measurements on dense films and bulk glasses of oxides and oxynitrides, this method's mean error, and its root-mean-square error in a change, were: density 1% low and 5% (45 cases); Young's modulus 18% low and 21% (29 cases); index 1% high and 3% (34 cases); dielectric constant κ 3% low and 37% (76 cases); Tauc gap 13% low and 23% (31 cases, and 1 with no value). Over amorphous materials of all sorts, they were 1% high and 2% for 50 bond lengths, and 1% high and 13% for 53 coordination numbers. No formation energy or thermal conductivity was compared.", "properties": {"density": {"bar": "met", "least_change_taken_as_resolved": "12%"}, "Young's modulus": {"bar": "missed, with an error in a change of 21% (23% among films), against a bar of 11% and 64% for predicting no change", "least_change_taken_as_resolved": "26%"}, "refractive index": {"bar": "missed, with an error in a change of 4.1% among films, against a bar of 3.5% and 19% for predicting no change", "least_change_taken_as_resolved": "7%"}, "dielectric constant κ": {"bar": "missed, with an error in a change of 37% (45% among films), against a bar of 15% and 90% for predicting no change", "least_change_taken_as_resolved": "57%"}, "Tauc gap": {"bar": "missed, with an error in a change of 23%, against a bar of 9% and 39% for predicting no change", "least_change_taken_as_resolved": "26%"}, "mean bond length": {"bar": "missed, with an error in a change of 2.7% among films, against a bar of 2% and 22% for predicting no change", "least_change_taken_as_resolved": "4%"}, "mean coordination number": {"bar": "missed, with an error in a change of 13% (15% among films), against a bar of 10% and 69% for predicting no change", "least_change_taken_as_resolved": "17%"}}}, "atoms_in_the_cell": {"Al": 11, "B": 23, "Ca": 9, "O": 60}, "density_g_per_cm3": 2.516, "youngs_modulus_gpa": 53.562, "mean_coordination": 4.186, "mean_bond_length_angstrom": 1.827, "formation_energy_ev_per_atom": -2.913, "bulk_modulus_gpa": 43.361, "shear_modulus_gpa": 20.694, "failures": [], "structure_from_the_learned_potential": {"cubic_cell_side_angstrom": 10.71, "positions_angstrom": {"Al": [[2.691, 9.399, 0.565], [7.418, 7.938, 7.428], [6.42, 1.855, 4.786], [2.485, 1.145, 9.513], [1.266, 0.389, 3.026], [3.965, 2.854, 8.267], [6.053, 4.631, 1.792], [4.841, 6.587, 7.575], [9.166, 3.234, 8.227], [1.879, 6.531, 8.583], [5.393, 7.113, 2.801]], "B": [[0.605, 10.213, 9.468], [2.209, 9.001, 4.997], [0.022, 8.537, 7.545], [5.313, 2.039, 2.377], [5.811, 4.822, 9.494], [10.589, 5.026, 1.635], [2.971, 6.859, 4.376], [3.369, 4.912, 3.031], [6.941, 9.35, 9.72], [9.009, 8.839, 5.66], [0.648, 1.811, 5.446], [1.434, 3.784, 8.406], [7.868, 3.983, 9.793], [8.649, 5.043, 2.968], [4.861, 4.037, 6.017], [9.042, 2.749, 5.736], [3.094, 1.203, 1.563], [1.488, 6.802, 0.745], [9.993, 0.009, 0.95], [0.165, 1.587, 7.912], [5.375, 9.004, 0.886], [8.048, 7.913, 3.416], [1.678, 3.289, 1.936]], "Ca": [[10.26, 5.882, 6.181], [0.025, 8.296, 2.784], [7.195, 5.369, 5.234], [7.485, 0.612, 7.313], [3.344, 1.1, 5.814], [6.933, 1.26, 0.244], [7.877, 6.845, 0.243], [4.131, 9.474, 8.307], [5.433, 9.186, 4.996]], "O": [[0.446, 3.804, 1.668], [7.722, 2.723, 9.269], [2.591, 5.603, 3.932], [5.781, 6.048, 8.975], [3.87, 3.275, 6.578], [10.304, 2.643, 5.208], [8.941, 4.67, 9.365], [5.685, 8.059, 7.086], [3.721, 1.1, 8.21], [1.932, 7.982, 1.249], [7.697, 8.374, 9.124], [8.918, 0.685, 0.609], [8.936, 8.578, 4.317], [9.218, 5.08, 1.673], [2.405, 3.083, 9.08], [8.063, 1.887, 5.378], [2.127, 9.953, 9.647], [1.765, 6.254, 10.283], [4.703, 5.148, 2.951], [5.626, 2.956, 1.401], [0.035, 9.948, 0.025], [5.647, 0.63, 5.761], [2.787, 4.034, 2.173], [8.54, 7.779, 2.193], [6.028, 6.352, 1.351], [9.288, 5.456, 4.078], [1.59, 4.975, 7.82], [5.131, 3.741, 9.117], [7.362, 4.584, 3.002], [0.492, 7.317, 7.878], [8.239, 6.608, 6.766], [0.244, 3.126, 8.237], [0.734, 0.979, 9.114], [5.765, 3.46, 5.178], [1.99, 7.577, 5.014], [7.936, 9.318, 6.362], [3.461, 1.32, 0.226], [10.483, 10.584, 2.264], [3.348, 7.262, 8.094], [1.77, 1.932, 1.869], [10.225, 8.586, 6.231], [4.067, 1.535, 2.578], [3.18, 9.564, 5.765], [6.829, 7.462, 3.92], [5.039, 5.357, 6.334], [2.591, 10.543, 1.892], [0.016, 9.621, 8.312], [0.555, 6.217, 1.616], [6.678, 9.154, 0.375], [4.179, 7.402, 4.116], [0.991, 1.367, 6.716], [5.193, 8.797, 2.202], [6.841, 4.602, 10.513], [4.342, 9.103, 10.705], [6.434, 10.432, 9.101], [8.773, 3.832, 6.574], [9.486, 1.494, 7.738], [1.407, 9.628, 4.103], [6.351, 1.521, 3.098], [1.492, 1.499, 4.433]]}}, "structure_relaxed_by_dft": {"cubic_cell_side_angstrom": 10.719, "positions_angstrom": {"Al": [[2.72, 9.392, 0.579], [7.419, 7.944, 7.402], [6.421, 1.857, 4.764], [2.497, 1.144, 9.531], [1.263, 0.372, 3.043], [3.984, 2.844, 8.269], [6.035, 4.662, 1.76], [4.837, 6.595, 7.551], [9.177, 3.263, 8.253], [1.877, 6.525, 8.573], [5.375, 7.118, 2.803]], "B": [[0.613, 10.217, 9.496], [2.192, 8.996, 5.02], [0.021, 8.541, 7.573], [5.297, 2.065, 2.372], [5.813, 4.83, 9.484], [10.585, 5.026, 1.609], [2.96, 6.851, 4.419], [3.374, 4.91, 3.072], [6.958, 9.36, 9.712], [9.034, 8.808, 5.666], [0.653, 1.81, 5.467], [1.443, 3.787, 8.421], [7.887, 4.023, 9.826], [8.643, 5.023, 2.946], [4.856, 4.042, 6.0], [9.051, 2.766, 5.747], [3.089, 1.197, 1.583], [1.5, 6.799, 0.724], [9.998, 0.016, 0.962], [0.167, 1.605, 7.946], [5.407, 9.006, 0.89], [8.051, 7.887, 3.422], [1.674, 3.281, 1.963]], "Ca": [[10.288, 5.905, 6.154], [0.012, 8.308, 2.743], [7.204, 5.354, 5.218], [7.503, 0.609, 7.3], [3.347, 1.106, 5.826], [6.947, 1.272, 0.262], [7.882, 6.868, 0.239], [4.13, 9.472, 8.314], [5.413, 9.196, 4.968]], "O": [[0.455, 3.814, 1.661], [7.764, 2.746, 9.326], [2.605, 5.57, 4.013], [5.766, 6.052, 8.956], [3.875, 3.277, 6.584], [10.306, 2.619, 5.21], [8.942, 4.725, 9.371], [5.688, 8.065, 7.066], [3.733, 1.091, 8.223], [1.96, 7.968, 1.247], [7.69, 8.366, 9.1], [8.929, 0.695, 0.602], [8.972, 8.502, 4.329], [9.212, 5.065, 1.648], [2.424, 3.078, 9.076], [8.044, 1.93, 5.393], [2.137, 9.957, 9.676], [1.788, 6.245, 10.274], [4.697, 5.194, 2.937], [5.578, 2.992, 1.393], [0.039, 9.948, 0.05], [5.647, 0.627, 5.736], [2.781, 4.015, 2.242], [8.537, 7.769, 2.19], [6.004, 6.39, 1.327], [9.3, 5.416, 4.058], [1.599, 4.968, 7.808], [5.166, 3.731, 9.096], [7.342, 4.604, 2.972], [0.471, 7.313, 7.917], [8.263, 6.645, 6.7], [0.238, 3.139, 8.306], [0.742, 0.976, 9.14], [5.744, 3.458, 5.142], [1.976, 7.562, 5.065], [7.958, 9.324, 6.348], [3.457, 1.325, 0.242], [10.477, 10.594, 2.283], [3.341, 7.263, 8.071], [1.759, 1.919, 1.896], [10.255, 8.602, 6.251], [4.065, 1.534, 2.602], [3.163, 9.574, 5.784], [6.821, 7.449, 3.919], [5.039, 5.368, 6.312], [2.593, 10.537, 1.905], [0.015, 9.625, 8.345], [0.524, 6.229, 1.566], [6.705, 9.159, 0.364], [4.142, 7.43, 4.101], [1.008, 1.403, 6.749], [5.223, 8.814, 2.214], [6.837, 4.638, 10.529], [4.366, 9.101, 10.718], [6.46, 10.455, 9.101], [8.807, 3.856, 6.591], [9.494, 1.513, 7.746], [1.397, 9.603, 4.1], [6.366, 1.554, 3.063], [1.494, 1.468, 4.456]]}}, "run_times": ["melt and quench on the learned potential PET-MAD-S 1.6 (with VASP's single points, to correct its pressure), 6 runs (101 to 103 atoms): 5,490 to 7,942 s each on 4 vCPUs (AMD EPYC).", "r²SCAN+rVV10 relaxation in VASP, 6 runs (101 to 103 atoms): 253 to 1,242 s each on 16 vCPUs (AMD EPYC, Intel Xeon).", "r²SCAN response to a field in VASP, 4 runs (101 to 103 atoms): 1,097 to 1,628 s each on 16 vCPUs (AMD EPYC, Intel Xeon).", "r²SCAN+rVV10 force constants in VASP, 4 runs (101 to 103 atoms): 676 to 762 s each on 16 vCPUs (AMD EPYC, Intel Xeon).", "r²SCAN+rVV10 elastic constants in VASP, 5 runs (101 to 103 atoms): 796 to 1,305 s each on 16 vCPUs (AMD EPYC, Intel Xeon).", "HSE06 levels in VASP, 4 runs (101 to 103 atoms): 140 to 262 s each on 16 vCPUs (AMD EPYC).", "r²SCAN optical spectrum in VASP, 4 runs (101 to 103 atoms): 348 to 494 s each on 16 vCPUs (AMD EPYC, Intel Xeon).", "r²SCAN+rVV10 elastic constants in VASP, with no result: 914 s on 16 vCPUs (AMD EPYC)."]}